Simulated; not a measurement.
{"formula": "Fe4O4(AsO4)3", "space_group": "P-43m", "property": "Bader charges", "method": {"name": "r²SCAN+U (U = 2.5 eV on Fe), with Bader's analysis of the density", "program": "our DFT code", "known_error": "In our tests on over 100 crystals, our DFT code's and VASP's mean charges of an element differed by 0.01 e in the median, and by about 0.3 e at most, in perchlorates, where our DFT code's match a calculation with all the electrons."}, "notes": ["Sites are numbered by element in the order of the structure's list, and are given only where an element's atoms differ by 0.05 e or more.", "A Bader charge is not an oxidation state: in a salt it's usually smaller, and in an alloy it also counts how the atoms share the space.", "Our own script averages the atoms' charges, and gives any maximum of the density on a bond between two like atoms of a non-metal or metalloid to those atoms.", "The remaining notes are on the crystal's structure and ground state.", "In our tests on oxides, the gap in r²SCAN with a U missed measured ones by 0.5 eV on average, and was about as often too wide as too narrow.", "r²SCAN+U can choose the wrong magnetic order, or give one to a crystal that really has none."], "structure": {"cell": {"a": 7.781}, "sites": [["Fe", "4e", 0.3634, 0.3634, 0.3634], ["As", "3c", 0, 0.5, 0.5], ["O", "4e", 0.6137, 0.6137, 0.6137], ["O", "12i", 0.3736, 0.3736, 0.1232]], "relaxed_in": "r²SCAN+U (U = 2.5 eV on Fe)", "starting_structure": "a calculated one from the Alexandria database"}, "values": {"mean_charges_e": {"Fe": 2.01, "As": 2.86, "O": -1.04}, "charges_of_unlike_sites_e": {"O1": -0.91, "O2": -1.08}, "mean_basin_volumes_Å3": {"Fe": 6.8, "As": 8.0, "O": 15.6}}, "ground_state": {"method": "r²SCAN+U", "program": "our DFT code", "energy_above_hull_meV_per_atom": 208, "magnetic_order": "antiferromagnetic"}, "notes_on_the_results": {"notes": ["The basins leave out 36% of the cell, where the density is under 0.001 electrons per bohr³."]}, "run_times": {"this_property": ["Our DFT code, r²SCAN+U single point with Bader charges (46 atoms, 4×4×4 k-mesh, spin-polarised): 1.7 min on 16 vCPUs (AMD EPYC)."]}}